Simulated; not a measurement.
{"formula": "BaLaAuSe2S", "space_group": "Cmcm", "property": "electric field gradients and quadrupole couplings", "method": {"name": "r²SCAN+rVV10", "program": "dft", "known_error": "These runs use's own PAW data, which differ from the ground state's."}, "notes": ["The gradients are for atoms at rest. Vzz is the tensor's principal value of largest size. A coupling is the size of eQVzz/h, for the isotope's tabulated quadrupole moment Q (Stone, IAEA, INDC(NDS)-0833, 2021).", "Spin–orbit coupling is left out, which can move the gradients at and beside Au. In our tests it moved some heavy elements' by next to nothing, and Bi's in Bi₂Se₃ by over half.", "The remaining notes are on the crystal's structure and ground state.", "The gap in r²SCAN+rVV10 is typically 20 to 30% too narrow, by our tests."], "caution": "Some of these results are doubtful; see the notes after them.", "values": {"sites": {"Ba": {"Vzz_1e21_V_per_m2": -1.9, "asymmetry": 0.47, "isotope": "137Ba", "quadrupole_coupling_size_MHz": 10.9, "highest_NQR_line_MHz": 5.63}, "La": {"Vzz_1e21_V_per_m2": 3.5, "asymmetry": 0.87, "isotope": "139La", "quadrupole_coupling_size_MHz": 17.5, "highest_NQR_line_MHz": 3.44}, "Au": {"Vzz_1e21_V_per_m2": -7.49, "asymmetry": 0.59, "Vzz_axis": "along c", "isotope": "197Au", "quadrupole_coupling_size_MHz": 99.1, "highest_NQR_line_MHz": 52.3}, "Se": {"Vzz_1e21_V_per_m2": 20.4, "asymmetry": 0.05}, "S": {"Vzz_1e21_V_per_m2": -7.84, "asymmetry": 0.98, "isotope": "33S", "quadrupole_coupling_size_MHz": 13.2, "highest_NQR_line_MHz": 7.56}}}, "structure": {"cell": {"a": 4.298, "b": 13.997, "c": 10.786}, "sites": [["Ba", "4c", 0, 0.2602, 0.25], ["La", "4a", 0, 0, 0], ["Au", "4c", 0, 0.53, 0.25], ["Se", "8f", 0, 0.3543, 0.5596], ["S", "4c", 0, 0.9251, 0.25]], "relaxed_in": "r²SCAN+rVV10", "starting_structure": "a calculated one from the Open Quantum Materials Database"}, "ground_state": {"method": "r²SCAN+rVV10", "program": "dft", "energy_above_hull_meV_per_atom": 16, "magnetic_order": "none"}, "notes_on_the_results": {"notes": ["By Löwdin's projections in the DFT code, Au's d orbitals hold 9.71 electrons, and dxy + dx²−y² − (dxz + dyz)/2 − dz² is +0.02, with z along the axis of Vzz. These counts move charge from anions to cations, so they compare only between sites with like neighbours, and to about 0.03 electron. A positive imbalance makes Vzz more positive, but uneven p orbitals, which aren't counted, often outweigh it.", "The gradient at Au is less sure than the known error says. Those of linear gold(I) were 11 to 38% too small, and those of square-planar gold(III) up to 1.9 mm/s off, most of all where the measured one is near zero.", "Where the asymmetry is near 1, Vzz's sign and axis say little."]}, "run_times": {"this_property": ["r²SCAN+rVV10 single point with electric field gradients (12 atoms, 144 k-points): 16 s on 4 vCPUs (Intel Xeon).", "r²SCAN+rVV10 single point (12 atoms, 144 k-points): 37 s on 4 vCPUs (AMD EPYC).", "Together these used 3.5 vCPU-minutes."]}}